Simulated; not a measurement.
{"film": "amorphous In₂O₃ (in cells of 150 atoms)", "defect": "one added H", "series": "Added H atoms in amorphous In₂O₃ (in cells of 150 atoms), from site to site", "method": "Plane-wave PAW DFT in our DFT code, at the one k-point (¼, ¼, ¼) and at the film's own fixed lattice. r²SCAN found the structures, with the middle of a smooth cutoff at 330 eV in the searches and then at 540 eV. HSE06, DD-PBE0 and HISS are single points at those structures, at 510 eV. DD-PBE0 has 1/ε∞ = 0.238 of exact exchange, by the film's calculated ε∞, and HISS is a double range-separated hybrid. An even number of electrons was relaxed without spin, and then tested for a lower magnetic state in r²SCAN, but in the hybrids only at saddles with a narrow gap. \"HSE06, relaxed\" is no single point, but has each structure converged again in HSE06. At each charge DFT relaxed starting structures about the site, and for a full shell that stayed there a learned potential proposed more. The lowest form at the site was taken, which needn't be the lowest in the cell. Where hops were searched, it then settled, step by step, into any lower minimum that it reaches with its electrons kept, either over less than 0.2 eV or, if that minimum is no hop away, by a way no higher than its lowest hop. Values are for the settled form unless they say otherwise. H was searched throughout one sphere, of radius 3.5 Å about an O, so its forms lie at different places. At +1 it's a hydroxyl. At −1 it was searched as H⁻ on metal, and separately as a hydroxyl beside two electrons that metals trap within 4.2 Å of the H, and a level takes the lower of those in each method unless it says otherwise. That second search mostly began by drawing two metals together as the O between them made way, or by making room for a lone pair on any Sn, Sb or Ge. It had no learned potential, hops or settling, so how fast its form arises is unknown, and charge 0 wasn't started from it. A hop moves an O or H by over 1.5 Å to another site, or changes what an H is bonded to. It keeps any trapped electrons at every minimum and saddle on its way, and in r²SCAN has a barrier back of at least 0.15 eV. Its barrier is r²SCAN's highest saddle over the start, with no zero-point energy or correction for images. Where it has several, those within 0.1 eV of that one were tested too, and some lower ones, as where its prefactor is large. Its rate adds the waiting time over any of them that lengthens the wait by a quarter or more in some method. An untested one may still be the slowest. A rate is along that one way, and counts no time in any minimum but the start. A hop's end may fall further. A single hop may be undone, so these aren't the activation energies of diffusion. Climbing-image nudged elastic bands (NEBs) ran towards the likeliest neighbouring minima. A saddle was sought at each hump, and any that converged was relaxed down both sides, until saddles, or NEBs with no hump, joined the two ends, or a few rounds had run. The lowest hops found are given, with each sort of end in turn. Rates are from harmonic transition-state theory with quantum modes and no thermal expansion, times Skodje and Truhlar's tunnelling factor for a parabolic barrier. A prefactor is one saddle's rate divided by exp(−barrier/kT), so it includes the zero-point energy, which the barrier leaves out. Every method's rate has r²SCAN's prefactor, in which any other mode within 15 cm⁻¹ of zero counts as 15. The modes are the whole cell's, at the lower cutoff. Structures and charges are r²SCAN's. A metal counts as bonded to O and to H within 2.65 and 2.45 Å for In. A bond to O is broken or made if it passes that by 0.15 Å on both sides. Coordinates are in Å from the O, the vacant site, the H or the middle of two H.", "film's_making": "The film is modelled by 6 cubic and periodic cells of 150 atoms, with no surface and no hydrogen of their own. They're fully oxidised (In at +3), so no cation dopes them, and they have no carriers. A learned potential cooled each from a melt, at 30 K/ps from 1,900 to 700 K, at no pressure. 6 more of this film's cells were dropped for beginning to crystallise. r²SCAN relaxed the cells to zero pressure, though a cube keeps a shear stress, mostly of 1 to 2 GPa, and aged them: it put a vacancy (neutral, and +2) or a proton at each O, or a hydride beside each metal atom, relaxed, undid that and relaxed again, and kept forms that were over 0.04 eV lower with no O–O or metal–metal bond. A wider search can still find lower ones. A sputtered or ALD film isn't made so, and its structure may differ.", "known_errors": "A random sample of defects was repeated, across some tens of amorphous oxides of In or Sn with various other cations. At the same structures, 55 r²SCAN barriers differed in VASP by 0.04 eV (root mean square; 5% of their mean). Against the RPA at the same structures, 227 barriers differed by 14% of their mean in r²SCAN, 8% in HSE06, 7% in DD-PBE0 and 18% in HISS (root mean squares). On average r²SCAN's were 7% lower, and HISS's 7% higher. The following tests are of the same methods in amorphous In–Ga–Zn oxides, and not in this film. At 34 sites r²SCAN's search was repeated with twice the effort and another seed. Of their 50 lowest barriers, 37 stayed within 0.05 eV. The rest moved by a median of 24%, and three several-fold, mostly as the defect began in another form. At the full cutoff and with opposite finite differences, 12 hops' r²SCAN prefactors moved by 0.08 of a decade (root mean square; 20%), but the harmonic approximation itself wasn't tested. Converged again in cells eight times as large, in r²SCAN at the lower cutoff, 61 barriers moved by 0.10 eV (root mean square; 12% of their mean), and most where the defect rearranges the film widely. Nine more had saddles whose filled level lay over r²SCAN's conduction edge or within 0.3 eV of it, and at least four of those ionised. Even with their electrons kept at the defect, the nine fell by 25% on average (17% in HSE06 at those structures), and two by over 75%. ", "lab_check": "Nothing that this method gives for defects in this film has been checked against measurements. Against six measured amorphous oxides with Sn or Mg, HSE06's gaps were on average 31% too narrow, and HISS's and DD-PBE0's 12 and 15% off (root mean squares). What follows is of the same method in oxides of In, Ga and Zn alone. We found no measurement of single hops in a film, or of H⁻'s, so only H⁺'s long-range diffusion was tested. For H⁺ in crystalline In₂O₃, HSE06's diffusivity at 450 °C was 6 times the measured one, within our bar of 30 times, but its activation energy was 44% (0.21 eV) too high, which misses our bar of 25%. In amorphous InGaZnO₄, HSE06's diffusivity (a geometric mean of eight cells) was off from four measured ones by a factor of 12 (from the logarithms' root mean square), within the bar of 30, being about 12 times too low at 100 °C and 19 times too high at 400. Its activation energy was 54% (0.44 eV) over the slope through those four, which misses the bar of 25%, and the other methods' were 46 to 68% over. The search was widened after the first comparison, in which HSE06 had a factor of 14 and 61%. The four are from one study, by way of a later paper's figure, of films rich in H whose ratio we took to be 1:1:1, and don't lie on one line: deuterium's slope up to 200 °C is 0.89 eV, and H's from 300 °C is 1.29. In crystalline ZnO, where we set no bar as measured slopes disagree, HSE06's diffusivity at 300 °C was about 85 times two measured ones, which traps may lower. Models of films' anneals and transistors' drift that were built on like calculations have missed their tests against measurements.", "cell": {"atoms": "In60 O90", "side_Å": 12.49, "film's_density_g/cm³": 7.01}, "site": "cell 1, site 76, an O that was chosen at random, apart from its cell's others", "charges": [{"charge": "+1", "start": {"hydrogen_is": "a hydroxyl", "hydrogen": [{"nearest_O_Å": 1.002, "next_O_Å": 1.55, "between_those_O_Å": 2.53, "nearest_O's_metals": "In at 2.18 Å (7 O), In at 2.36 Å (6 O), In at 2.38 Å (6 O)", "Bader_charge_e": 0.61}]}, "search": "32 relaxations at neighbouring places, 69 NEBs and 71 saddles", "hops": [{"hop": "the proton moves to another O", "saddles_on_the_way": 1, "H_moves_Å": [0.48], "film's_change": {"furthest_move": "O by 1.90 Å", "move_over_0.5_Å": "5 O and 2 In", "bonds_broken": "9 In–O", "bonds_made": "8 In–O"}, "saddle": {"its_unstable_mode_moves_most": "O", "hydrogen": [{"nearest_O_Å": 1.057, "next_O_Å": 1.44, "between_those_O_Å": 2.5, "nearest_O's_metals": "In at 2.16 Å (5 O), In at 2.21 Å (6 O), In at 2.25 Å (7 O)", "Bader_charge_e": 0.62}], "moving_O's_metals": "In at 2.22 Å (6 O), In at 2.35 Å (6 O), In at 2.39 Å (6 O), In at 2.44 Å (5 O)", "atoms_within_3.5_Å_of_the_moving_O_xyz": "O 0.00 0.00 0.00; In -1.44 -1.63 0.42; In 2.10 -1.02 -0.23; In 0.53 2.30 0.40; In -0.55 -0.17 -2.37; O 1.30 -1.09 -2.19; O 2.23 1.61 -0.51; In 1.33 -0.27 2.55; O 1.44 -2.16 1.57; O 0.49 1.65 2.52; O -2.25 -1.21 -1.67; O -0.38 -2.94 -0.91; O -2.45 -0.46 1.84; O -1.51 2.86 1.01", "imaginary_wavenumber_cm⁻¹": 67}, "end": {"hydrogen_is": "a hydroxyl", "hydrogen": [{"nearest_O_Å": 0.968, "next_O_Å": 2.35, "between_those_O_Å": 2.86, "nearest_O's_metals": "In at 2.23 Å (5 O), In at 2.24 Å (6 O), In at 2.33 Å (7 O)", "Bader_charge_e": 0.55}]}, "end_over_the_start_eV": {"r²SCAN": 0.25, "HSE06": 0.36, "DD-PBE0": 0.34, "HISS": 0.48, "HSE06, relaxed": 0.36}, "barrier_eV": {"r²SCAN": 0.76, "HSE06": 0.87, "DD-PBE0": 0.86, "HISS": 1.07, "HSE06, relaxed": 0.88}, "barrier's_range_across_methods": {"eV": 0.31, "percent_of_their_mean": 35}, "zero-point_change_eV": -0.08, "rates": {"100 °C": {"prefactor_THz": 130.0, "log10_of_the_rate_per_second": {"r²SCAN": 3.8, "HSE06": 2.3, "DD-PBE0": 2.6, "HISS": -0.3, "HSE06, relaxed": 2.2}, "range_in_decades": 4.2, "H's_rate_over_D's": 1.4}, "250 °C": {"prefactor_THz": 82.0, "log10_of_the_rate_per_second": {"r²SCAN": 6.6, "HSE06": 5.5, "DD-PBE0": 5.7, "HISS": 3.6, "HSE06, relaxed": 5.4}, "range_in_decades": 3.0, "H's_rate_over_D's": 1.3}, "400 °C": {"prefactor_THz": 63.0, "log10_of_the_rate_per_second": {"r²SCAN": 8.1, "HSE06": 7.3, "DD-PBE0": 7.4, "HISS": 5.8, "HSE06, relaxed": 7.2}, "range_in_decades": 2.3, "H's_rate_over_D's": 1.2}}}, {"hop": "the proton moves to another O", "saddles_on_the_way": 3, "at_the_highest": "a rearrangement on the way", "H_moves_Å": [2.54], "film's_change": {"furthest_move": "O by 1.97 Å", "move_over_0.5_Å": "6 O and 2 In", "bonds_broken": "7 In–O", "bonds_made": "9 In–O"}, "saddle": {"its_unstable_mode_moves_most": "H", "hydrogen": [{"nearest_O_Å": 0.987, "next_O_Å": 2.08, "between_those_O_Å": 3.04, "nearest_O's_metals": "In at 2.13 Å (5 O), In at 2.16 Å (6 O)", "Bader_charge_e": 0.57}], "atoms_within_3.5_Å_of_the_moving_H_xyz": "H 0.00 0.00 0.00; O -0.70 0.61 -0.32; O 1.87 -0.84 0.36; In 0.60 1.35 -1.88; In -0.31 2.15 1.10; O 0.61 -0.91 -2.28; In -1.13 -1.92 -1.20; O 1.50 2.07 0.07; O -2.19 -1.39 0.59; In -1.54 -0.83 2.53; O -1.73 1.23 2.41; O 0.38 -1.69 2.75; O 0.53 -3.18 -0.64; O -2.13 -0.65 -2.47; In 2.24 -2.09 -1.38; In 3.29 0.72 -0.23; In 2.31 -0.82 2.43", "imaginary_wavenumber_cm⁻¹": 141}, "end": {"hydrogen_is": "a hydroxyl", "hydrogen": [{"nearest_O_Å": 1.032, "next_O_Å": 1.49, "between_those_O_Å": 2.51, "nearest_O's_metals": "In at 2.20 Å (5 O), In at 2.22 Å (5 O), In at 2.50 Å (6 O)", "Bader_charge_e": 0.61}]}, "end_over_the_start_eV": {"r²SCAN": 0.26, "HSE06": 0.37, "DD-PBE0": 0.36, "HISS": 0.53, "HSE06, relaxed": 0.34}, "barrier_eV": {"r²SCAN": 0.99, "HSE06": 1.08, "DD-PBE0": 1.07, "HISS": 1.21, "HSE06, relaxed": 1.1}, "barrier's_range_across_methods": {"eV": 0.22, "percent_of_their_mean": 20}, "zero-point_change_eV": -0.03, "rates": {"100 °C": {"prefactor_THz": 11.0, "log10_of_the_rate_per_second": {"r²SCAN": -0.4, "HSE06": -1.6, "DD-PBE0": -1.4, "HISS": -3.3, "HSE06, relaxed": -1.8}, "range_in_decades": 2.9, "H's_rate_over_D's": 0.9}, "250 °C": {"prefactor_THz": 11.0, "log10_of_the_rate_per_second": {"r²SCAN": 3.5, "HSE06": 2.6, "DD-PBE0": 2.8, "HISS": 1.4, "HSE06, relaxed": 2.5}, "range_in_decades": 2.1, "H's_rate_over_D's": 1.0}, "400 °C": {"prefactor_THz": 11.0, "log10_of_the_rate_per_second": {"r²SCAN": 5.6, "HSE06": 4.9, "DD-PBE0": 5.1, "HISS": 4.0, "HSE06, relaxed": 4.8}, "range_in_decades": 1.6, "H's_rate_over_D's": 1.0}}}, {"hop": "the proton moves to another O", "saddles_on_the_way": 3, "H_moves_Å": [3.1], "film's_change": {"furthest_move": "O by 1.98 Å", "move_over_0.5_Å": "6 O and 1 In", "bonds_broken": "10 In–O", "bonds_made": "9 In–O"}, "saddle": {"its_unstable_mode_moves_most": "H", "hydrogen": [{"nearest_O_Å": 1.216, "next_O_Å": 1.24, "between_those_O_Å": 2.39, "nearest_O's_metals": "In at 2.09 Å (5 O), In at 2.20 Å (5 O), In at 2.25 Å (6 O)", "Bader_charge_e": 0.61}], "atoms_within_3.5_Å_of_the_moving_H_xyz": "H 0.00 0.00 0.00; O -0.18 0.20 1.19; O 0.49 0.26 -1.10; In 1.44 1.48 0.44; O -0.45 -2.20 -0.18; In 0.20 -1.76 1.79; In -1.45 0.16 -2.08; O -2.52 1.10 -0.52; In -2.40 0.36 1.54; In 2.19 0.43 -2.42; O 0.48 3.28 0.27; In 0.59 -2.72 -1.92; O 3.17 1.09 -0.56", "imaginary_wavenumber_cm⁻¹": 1052}, "end": {"hydrogen_is": "a hydroxyl", "hydrogen": [{"nearest_O_Å": 0.995, "next_O_Å": 1.76, "between_those_O_Å": 2.59, "nearest_O's_metals": "In at 2.14 Å (5 O), In at 2.26 Å (6 O), In at 2.27 Å (5 O)", "Bader_charge_e": 0.61}]}, "end_over_the_start_eV": {"r²SCAN": 1.1, "HSE06": 1.25, "DD-PBE0": 1.23, "HISS": 1.45, "HSE06, relaxed": 1.27}, "barrier_eV": {"r²SCAN": 1.28, "HSE06": 1.44, "DD-PBE0": 1.42, "HISS": 1.66, "HSE06, relaxed": 1.46}, "barrier's_range_across_methods": {"eV": 0.38, "percent_of_their_mean": 26}, "zero-point_change_eV": -0.18, "other_saddles_that_slow_it": [{"over_r²SCAN's_highest_eV": {"r²SCAN": -0.28, "HSE06": -0.35, "DD-PBE0": -0.36, "HISS": -0.45}, "imaginary_wavenumber_cm⁻¹": 141, "zero-point_change_eV": -0.03, "prefactor_THz": {"100 °C": 11.0, "250 °C": 11.0, "400 °C": 11.0}}], "rates": {"100 °C": {"prefactor_THz": 3500.0, "log10_of_the_rate_per_second": {"r²SCAN": -1.7, "HSE06": -3.8, "DD-PBE0": -3.7, "HISS": -6.9, "HSE06, relaxed": -4.1}, "range_in_decades": 5.1, "H's_rate_over_D's": 2.5}, "250 °C": {"prefactor_THz": 1200.0, "log10_of_the_rate_per_second": {"r²SCAN": 2.7, "HSE06": 1.2, "DD-PBE0": 1.3, "HISS": -0.9, "HSE06, relaxed": 1.0}, "range_in_decades": 3.6, "H's_rate_over_D's": 2.0}, "400 °C": {"prefactor_THz": 660.0, "log10_of_the_rate_per_second": {"r²SCAN": 5.1, "HSE06": 4.0, "DD-PBE0": 4.1, "HISS": 2.4, "HSE06, relaxed": 3.9}, "range_in_decades": 2.7, "H's_rate_over_D's": 1.6}}, "notes": ["Its rates, and H's over D's (in r²SCAN), count the other saddle given too, while the barrier and the prefactor beside them are those of r²SCAN's highest alone. A height over it is from single points at both saddles, as the search left them, with spin tested only at a narrow gap. Relaxed HSE06 takes HSE06's."]}]}, {"charge": "−1", "start": {"hydrogen_is": "H on metal", "hydrogen": [{"nearest_O_Å": 2.429, "its_metals": "In at 1.92 Å (5 O), In at 1.98 Å (5 O), In at 2.34 Å (5 O)", "Bader_charge_e": -0.49}]}, "search": "22 relaxations at neighbouring places, 12 NEBs and 21 saddles", "ionising": "It can give electrons to the conduction band, as it becomes a hydroxyl. In r²SCAN the lowest such way found has its top 0.90 eV over the start. That is only an upper bound, and has no rate, since the band lies well over its true edge at this k-point.", "hops": [{"hop": "H moves among the metals", "saddles_on_the_way": 2, "H_moves_Å": [2.44], "film's_change": {"furthest_move": "O by 1.35 Å", "move_over_0.5_Å": "3 O", "bonds_broken": "2 In–O", "bonds_made": "4 In–O"}, "saddle": {"its_unstable_mode_moves_most": "H", "hydrogen": [{"nearest_O_Å": 2.37, "its_metals": "In at 1.88 Å (5 O), In at 2.26 Å (5 O), In at 2.42 Å (5 O)", "Bader_charge_e": -0.44}], "atoms_within_3.5_Å_of_the_moving_H_xyz": "H 0.00 0.00 0.00; In -1.23 -0.02 1.43; In 0.84 -2.06 0.39; O 2.31 -0.35 -0.37; O -2.32 -0.33 -0.45; In -0.98 -0.96 -1.99; O 0.71 -0.95 2.16; O -1.03 1.91 -1.52; In -0.31 2.87 0.15; O 0.69 -2.33 -1.63; O -1.16 -2.74 0.52; O -1.70 2.04 1.55; In 2.57 -0.01 1.72; O 0.75 -0.03 -3.11; O 1.56 2.73 -0.78", "imaginary_wavenumber_cm⁻¹": 126}, "end": {"hydrogen_is": "H on metal", "hydrogen": [{"nearest_O_Å": 2.422, "its_metals": "In at 1.76 Å (4 O), In at 2.14 Å (5 O)", "Bader_charge_e": -0.39}]}, "end_over_the_start_eV": {"r²SCAN": 0.1, "HSE06": 0.09, "DD-PBE0": 0.09, "HISS": 0.1, "HSE06, relaxed": 0.09}, "barrier_eV": {"r²SCAN": 0.44, "HSE06": 0.55, "DD-PBE0": 0.54, "HISS": 0.71, "HSE06, relaxed": 0.55}, "barrier's_range_across_methods": {"eV": 0.26, "percent_of_their_mean": 47}, "zero-point_change_eV": -0.08, "other_saddles_that_slow_it": [{"over_r²SCAN's_highest_eV": {"r²SCAN": 0.0, "HSE06": 0.0, "DD-PBE0": 0.0, "HISS": -0.03}, "imaginary_wavenumber_cm⁻¹": 99, "zero-point_change_eV": -0.04, "prefactor_THz": {"100 °C": 74.0, "250 °C": 66.0, "400 °C": 64.0}}], "rates": {"100 °C": {"prefactor_THz": 160.0, "log10_of_the_rate_per_second": {"r²SCAN": 7.7, "HSE06": 6.3, "DD-PBE0": 6.4, "HISS": 4.4, "HSE06, relaxed": 6.2}, "range_in_decades": 3.4, "H's_rate_over_D's": 1.1}, "250 °C": {"prefactor_THz": 120.0, "log10_of_the_rate_per_second": {"r²SCAN": 9.4, "HSE06": 8.4, "DD-PBE0": 8.4, "HISS": 7.0, "HSE06, relaxed": 8.3}, "range_in_decades": 2.4, "H's_rate_over_D's": 1.1}, "400 °C": {"prefactor_THz": 100.0, "log10_of_the_rate_per_second": {"r²SCAN": 10.3, "HSE06": 9.5, "DD-PBE0": 9.6, "HISS": 8.4, "HSE06, relaxed": 9.5}, "range_in_decades": 1.9, "H's_rate_over_D's": 1.1}}, "notes": ["Its rates, and H's over D's (in r²SCAN), count the other saddle given too, while the barrier and the prefactor beside them are those of r²SCAN's highest alone. A height over it is from single points at both saddles, as the search left them, with spin tested only at a narrow gap. Relaxed HSE06 takes HSE06's."]}, {"hop": "H moves among the metals", "saddles_on_the_way": 1, "H_moves_Å": [3.3], "film's_change": {"furthest_move": "O by 0.62 Å", "move_over_0.5_Å": "2 O", "bonds_broken": "1 In–O", "bonds_made": "1 In–O"}, "saddle": {"its_unstable_mode_moves_most": "H", "hydrogen": [{"nearest_O_Å": 1.994, "its_metals": "In at 1.73 Å (4 O)", "Bader_charge_e": -0.2}], "atoms_within_3.5_Å_of_the_moving_H_xyz": "H 0.00 0.00 0.00; In 0.09 -0.45 1.67; O 0.39 1.18 -1.56; O -0.30 -1.99 -0.53; O -0.22 1.71 1.71; In 1.09 2.24 0.10; In 0.55 -1.72 -2.36; In -1.56 1.17 -2.37; O 1.95 -1.51 1.83; In -2.51 1.37 1.33; In -2.48 -2.08 -0.57; In 1.66 -2.92 0.30; O -2.57 2.12 -0.72", "imaginary_wavenumber_cm⁻¹": 483}, "end": {"hydrogen_is": "H on metal", "hydrogen": [{"nearest_O_Å": 2.344, "its_metals": "In at 1.79 Å (5 O), In at 1.95 Å (5 O)", "Bader_charge_e": -0.42}]}, "end_over_the_start_eV": {"r²SCAN": 0.25, "HSE06": 0.13, "DD-PBE0": 0.14, "HISS": 0.04, "HSE06, relaxed": 0.14}, "barrier_eV": {"r²SCAN": 1.71, "HSE06": 1.69, "DD-PBE0": 1.7, "HISS": 1.83, "HSE06, relaxed": 1.7}, "barrier's_range_across_methods": {"eV": 0.13, "percent_of_their_mean": 8}, "zero-point_change_eV": -0.04, "rates": {"100 °C": {"prefactor_THz": 34.0, "log10_of_the_rate_per_second": {"HSE06": -9.4, "DD-PBE0": -9.4, "HISS": -11.1, "HSE06, relaxed": -9.5}, "range_in_decades": 1.8, "H's_rate_over_D's": 1.7}, "250 °C": {"prefactor_THz": 28.0, "log10_of_the_rate_per_second": {"HSE06": -2.9, "DD-PBE0": -2.9, "HISS": -4.1, "HSE06, relaxed": -3.0}, "range_in_decades": 1.3, "H's_rate_over_D's": 1.5}, "400 °C": {"prefactor_THz": 25.0, "log10_of_the_rate_per_second": {"HSE06": 0.7, "DD-PBE0": 0.7, "HISS": -0.3, "HSE06, relaxed": 0.7}, "range_in_decades": 1.0, "H's_rate_over_D's": 1.4}}, "notes": ["At the saddle, in r²SCAN, the highest filled level lies over the conduction edge or within 0.3 eV of it, so in a larger cell the band may take its electrons."]}]}], "note_on_the_runs": "A run of rough relaxations has up to four, with the time of all and the steps of the longest.", "run_times": ["rough r²SCAN relaxations of a search, in our DFT code, 15 runs (151 atoms): 154 to 1,181 s each on 4 vCPUs (AMD EPYC, Intel Xeon).", "rough r²SCAN bands, with their saddles and descents, in our DFT code, 81 runs (151 atoms): 114 to 6,462 s each on 4 vCPUs (AMD EPYC, Intel Xeon).", "r²SCAN saddle search and single point, in our DFT code, 6 runs (151 atoms): 243 to 690 s each on 8 vCPUs (AMD EPYC, Intel Xeon).", "single points in HSE06, DD-PBE0, HISS, with the search for lower states, in our DFT code, 10 runs (151 atoms): 33 to 105 s each on one H100.", "HSE06 saddle search and single point, in our DFT code, 5 runs (151 atoms): 23 to 27 s each on one H100.", "r²SCAN relaxation and single point, in our DFT code, 5 runs (151 atoms): 116 to 463 s each on 8 vCPUs (AMD EPYC, Intel Xeon).", "HSE06 relaxation and single point, in our DFT code, 5 runs (151 atoms): 18 to 34 s each on one H100.", "the whole cell's rough r²SCAN force constants, by finite differences, in our DFT code, 8 runs (151 atoms): 138 to 223 s each on one H100.", "single points in r²SCAN, HSE06, DD-PBE0, HISS, with the search for lower states, in our DFT code, 4 runs (151 atoms): 36 s each on one H100."]}